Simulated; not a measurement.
{"formula": "Ti2O3", "space_group": "R-3c", "property": "relaxed structure and ground state", "method": {"name": "optB86b-vdW", "program": "VASP 6.6.1", "in_general": "The crystal is relaxed with density functional theory in VASP, a plane-wave PAW code, using optB86b-vdW, a nonlocal van der Waals functional, with spin. DFT starts from a learned potential's guess (PET-MAD or PET-OMat) where that lies near the starting structure, and from the starting structure too where the guess goes far. A few collinear magnetic orders are tried wherever a moment survives, and the relaxation keeps the starting symmetry unless such an order lowers it. All this is at 0 K, for perfectly ordered crystals, without zero-point energy, spin–orbit coupling or a Hubbard U. VASP gives the energies, forces and stresses, and our own optimiser moves the atoms and the cell, with the stress corrected for the finite cutoff."}, "structure": {"cell": {"a": 5.077, "c": 13.884}, "sites": [["Ti", "12c", 0, 0, 0.1547], ["O", "18e", 0.3129, 0, 0.25]], "relaxed_in": "optB86b-vdW", "starting_structure": "a measured one from the Crystallography Open Database", "before_relaxation": {"space_group": "R-3c", "cell": {"a": 5.149, "c": 13.642}, "sites": [["Ti", "12c", 0, 0, 0.155], ["O", "18e", 0.317, 0, 0.25]]}}, "values": {"volume_Å3_per_atom": 10.33, "density_g_per_cm3": 4.62, "formation_energy_eV_per_atom": -3.106, "band_gap_eV": 0.0, "magnetic_order": "none"}, "measured": ["Measured at an unlisted temperature: a = 5.149 Å and c = 13.642 Å (Zeitschrift für Kristallographie 117, 235, 1962; COD 9008082). The relaxed volume is 1.1% smaller. In the measured cell, the relaxed fractional coordinates put every atom within 0.03 Å of its measured place."], "notes_on_the_results": {"notes": ["Relaxed Ti₂O₃: space group R-3c, 10 atoms in the primitive cell, 10.33 Å³ per atom, 4.62 g/cm³", "Neighbours: Ti has 6 O (3 at 2.01 and 3 at 2.07 Å) [TiO₆ octahedron, angles 83 to 98°]. O has 4 Ti (2 at 2.01 and 2 at 2.07 Å). The shortest Ti–Ti distance is 2.65 Å.", "Formation energy: −3.106 eV per atom, from ω-Ti (space group P6/mmm; optB86b-vdW puts this form 11 meV per atom lower than hcp Ti) and O₂ molecules.", "Magnetism: no moments. No lower state came from starting with parallel or opposed spins.", "Band gap (optB86b-vdW): none, so it is a metal. The density of states at the Fermi level, averaged over about 0.1 eV, is 0.39 per eV per atom."]}, "run_times": {"this_calculation": ["VASP, optB86b-vdW single point, 8 runs (10 atoms): from 36 s (5×5×5 k-mesh, light settings) to 90 s (448 k-points) on 16 vCPUs, summing to 7.5 min.", "VASP, optB86b-vdW single point, 2 runs (20 atoms, 100 k-points, spin-polarised, light settings): 2.6 to 3.2 min each on 32 vCPUs.", "The learned potential PET-OMat, finite-difference Hessian to precondition DFT's relaxation, 2 runs (10 atoms): 12 to 13 s each on 4 vCPUs.", "VASP, optB86b-vdW relaxation, 2 runs (10 atoms): 3.0 min (6×6×6 k-mesh, 4 steps) and 4.7 min (448 k-points, 3 steps) on 16 vCPUs.", "VASP, optB86b-vdW single point with band energies (10 atoms, 448 k-points, bands at 162 k-points): 3.3 min on 16 vCPUs (AMD EPYC).", "Together these used 8.1 vCPU-hours."]}}